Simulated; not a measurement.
{"formula": "Ca3Rh7B2", "space_group": "R-3m", "property": "Bader charges", "method": {"name": "r²SCAN, with Bader's analysis of the density", "program": "our DFT code", "known_error": "In our tests on over 100 crystals, our DFT code's and VASP's mean charges of an element differed by 0.01 e in the median, and by about 0.3 e at most, in perchlorates, where our DFT code's match a calculation with all the electrons."}, "notes": ["Sites are numbered by element in the order of the structure's list, and are given only where an element's atoms differ by 0.05 e or more.", "A Bader charge is not an oxidation state: in a salt it's usually smaller, and in an alloy it also counts how the atoms share the space.", "Our own script averages the atoms' charges, and gives any maximum of the density on a bond between two like atoms of a non-metal or metalloid to those atoms.", "Electrons between the atoms, as in an electride, count as an atom's unless the density has a maximum there."], "values": {"mean_charges_e": {"Ca": 1.36, "Rh": -0.6, "B": 0.07}, "charges_of_unlike_sites_e": {"Rh1": -0.73, "Rh2": -0.58}, "mean_basin_volumes_Å3": {"Ca": 12.8, "Rh": 19.1, "B": 7.2}}, "structure": {"cell": {"a": 5.394, "c": 22.228}, "sites": [["Ca", "3a", 0, 0, 0], ["Ca", "6c", 0, 0, 0.1421], ["Rh", "3b", 0, 0, 0.5], ["Rh", "18h", 0.1648, 0.8352, 0.4002], ["B", "6c", 0, 0, 0.333]], "relaxed_in": "r²SCAN", "starting_structure": "a calculated one from the Alexandria database"}, "ground_state": {"method": "r²SCAN", "program": "our DFT code", "energy_above_hull_meV_per_atom": 36, "magnetic_order": "none"}, "run_times": {"this_property": ["Our DFT code, r²SCAN single point with Bader charges (12 atoms, 500 k-points): 30 s on 4 vCPUs (AMD EPYC)."]}}